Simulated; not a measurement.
{"formula": "SnTeO4", "space_group": "Pnc2", "property": "effective masses", "method": {"name": "r²SCAN without spin–orbit coupling or phonons, as the bare bands' conductivity masses, averaged over each edge's carriers at 300 K", "program": "The DFT code and BoltzTraP2 26.3.1", "known_error": "In our tests against HSE06 with spin–orbit coupling, r²SCAN's mean masses were 8% off for the electrons of 12 semiconductors and 13% off for the holes of nine, which were mostly too light."}, "notes": ["A carrier's mass is the harmonic mean over directions.", "The distance to the next band is the least at one k-point, among the states within 0.1 eV of the edge.", "Spin–orbit coupling on its heavy atoms can change the masses markedly.", "Coordinates of k are in the reciprocal axes of the conventional cell.", "The remaining notes are on the crystal's structure and ground state.", "The gap in r²SCAN is typically 20 to 30% too narrow, by our tests."], "structure": {"cell": {"a": 5.33, "b": 5.251, "c": 5.706}, "sites": [["Sn", "2a", 0, 0, 0], ["Te", "2b", 0.5, 0, 0.3331], ["O", "4c", 0.165, 0.2403, 0.2724], ["O", "4c", 0.3206, 0.6827, 0.5883]], "relaxed_in": "r²SCAN", "starting_structure": "a calculated one from the Alexandria database"}, "values": {"electron_mass_mₑ": 0.41, "electron_masses_by_direction_mₑ": {"along b": 0.33, "along c": 0.37, "along a": 0.63}, "electron_density_of_states_mass_mₑ": 0.41, "effective_density_of_conduction_states_at_300_K_per_cm3": 6.6e+18, "conduction_bottom_at": "zone-boundary point k = (0.5, 0, 0)", "distance_to_the_next_conduction_band_eV": 1.07, "hole_mass_mₑ": 1.4, "hole_masses_by_direction_mₑ": {"along b": 0.68, "along c": 2.2, "along a": 5.4}, "hole_density_of_states_mass_mₑ": 1.9, "effective_density_of_valence_states_at_300_K_per_cm3": 6.5e+19, "valence_top_at": "Γ", "distance_to_the_next_valence_band_eV": 0.74}, "ground_state": {"method": "r²SCAN", "program": "dft", "energy_above_hull_meV_per_atom": 119, "magnetic_order": "none"}, "run_times": {"this_property": ["r²SCAN single point with band energies, 2 runs (12 atoms, 54 k-points): 11 s (bands at 37 k-points) and 15 s (bands at 72 k-points) on 4 vCPUs (AMD EPYC).", "r²SCAN single point with band energies, 4 runs (12 atoms, 54 k-points): from 11 s (bands at 230 k-points) to 13 s (bands at 320 k-points) on 16 vCPUs (AMD EPYC), summing to 48 s.", "BoltzTraP2, band interpolation and Boltzmann transport (12 atoms, 3 bands, 504 irreducible k-points): 30 s on 4 vCPUs (AMD EPYC).", "Together these used 17 vCPU-minutes."]}}